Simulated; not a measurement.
{"formula": "La4Zn", "space_group": "I4/mmm", "property": "magnetic ground state among collinear orders", "method": {"name": "r²SCAN", "program": "dft", "known_error": "On metals with no moment on V to Ni or in an f shell in our tests, it told rightly whether a magnet has a net moment or is an antiferromagnet in 4 of 7, gave moments to 7 of 18 that have no magnetic order, and made weak magnets' moments several times too large. Its competing phases and elements may have used any of our builds. Put on one zero, their energies agreed within 0.13 meV per atom in nine of ten, but about one magnetic run in fifty ended in another state."}, "notes": ["The moments are spins alone, and a site's is that within a sphere whose radius is about 0.4 of its atom's shortest bond.", "A label such as La1 counts that element's sites, in the structure's order.", "The polarisation is averaged over about 0.1 eV.", "r²SCAN can give a metal moments that are too large, or that the real one lacks, and can choose the wrong order."], "caution": "Some of these results are doubtful; see the notes after them.", "values": {"magnetic_order": "ferromagnetic", "kind_of_order_is_decided_in_this_method": true, "net_moment_μB_per_formula_unit": 1.06, "magnetisation_T": 0.074, "site_moments_μB": {"La1": -0.06, "La2": 0.27, "Zn": -0.08}, "spin_polarisation_at_fermi_level_percent": 14, "list_of_orders": [{"order": "parallel spins", "energy_meV_per_magnetic_atom": 0}, {"order": "spins opposed in all of the La2–La2 pairs at 3.54 Å", "energy_meV_per_magnetic_atom": 27}, {"order": "spins opposed in none of the La2–La2 pairs at 3.54 Å and all of the La1–La1 pairs at 3.75 Å", "energy_meV_per_magnetic_atom": 82}]}, "structure": {"cell": {"a": 3.829, "c": 23.003}, "sites": [["La", "4e", 0, 0, 0.1936], ["La", "4e", 0, 0, 0.4231], ["Zn", "2a", 0, 0, 0]], "relaxed_in": "r²SCAN", "starting_structure": "a calculated one from the Alexandria database"}, "ground_state": {"method": "r²SCAN", "program": "dft", "energy_above_hull_meV_per_atom": 0}, "notes_on_the_results": {"notes": ["By their coarse meshes of k-points, the list's energies can be several meV off.", "This is the lowest state found from nine collinear starts. The list's distances and energies, per magnetic atom, are from rougher runs with fewer k-points, on the structure relaxed from parallel spins. With the full k-points, and relaxed only where that promised a gain, the best other state lies 32 meV per magnetic atom higher. The list leaves out further states, from +90 up. The atoms that count as magnetic here are half of the La."]}}